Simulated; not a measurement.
{"formula": "K2MgZr2Se6", "space_group": "C2/m", "property": "orbital make-up of the electronic states", "method": {"name": "r²SCAN+rVV10, with Löwdin's projections of the states", "program": "our DFT code", "known_error": "In our tests on 61 crystals, our DFT code and VASP agreed within 0.05 eV on a centre and 1 point on a share nine times in ten, but another choice of orbitals often changes a share by 10 to 60% of itself, and typically moves a centre by 0.1 eV, or by 0.3 for an early metal's d and 0.7 for a metal's p."}, "notes": ["Our DFT code projects the states on free atoms' orbitals, made orthogonal by Löwdin's method, and our own script averages over energy, so counts and shares are approximate.", "A shell's centre is the mean energy of the middle 80% of its filled states, over all its element's atoms, and its marks are the means around their 10% and 90% points. Its count includes its share of the bonds, so a formally empty shell has one too.", "Energies are from the valence-band top, and states are counted down to −17 eV. A shell may have gaps between its marks, so its centre is a mean and needn't be a level. Weight in a distant band can pull a mark far out, and the centre too.", "The shares of the highest filled and the lowest empty state are means over any states that are degenerate with them. Those within 0.3 eV can differ, since a flatter band nearby can outweigh that state.", "The rest of the states lies in shells that aren't named, such as most elements' outer s, or in no orbital, as between the atoms. Most metals' empty p shells aren't projected on, so their neighbours' counts and shares take in part of that weight.", "These states are calculated without spin–orbit coupling, which would split Se 4p.", "The remaining notes are on the crystal's structure and ground state.", "The gap in r²SCAN+rVV10 is typically 20 to 30% too narrow, by our tests."], "values": {"filled_shells": {"K 3p": {"electrons_per_atom": 6.0, "centre_eV": -13.63, "lower_mark_eV": -13.8, "upper_mark_eV": -13.3}, "Zr 4d": {"electrons_per_atom": 2.6, "centre_eV": null, "lower_mark_eV": null, "upper_mark_eV": -1.5}, "Se 4p": {"electrons_per_atom": 4.9, "centre_eV": -2.1, "lower_mark_eV": -3.6, "upper_mark_eV": -0.7}}, "shares_within_0.3_eV_of_the_valence_band_top_percent": {"Se 4p": 95, "Zr 4d": 3, "the rest": 2}, "shares_within_0.3_eV_of_the_conduction_band_bottom_percent": {"Zr 4d": 73, "Se 4p": 15, "the rest": 12}, "shares_of_the_highest_filled_state_percent": {"Se 4p": 99, "the rest": 1}, "shares_of_the_lowest_empty_state_percent": {"Zr 4d": 73, "Se 4p": 13, "the rest": 13}}, "structure": {"cell": {"a": 6.744, "b": 11.696, "c": 8.02, "beta": 106.05}, "sites": [["K", "4g", 0, 0.1647, 0], ["Mg", "2c", 0, 0, 0.5], ["Zr", "4h", 0, 0.333, 0.5], ["Se", "4i", 0.2765, 0, 0.3022], ["Se", "8j", 0.2348, 0.1687, 0.6973]], "relaxed_in": "r²SCAN+rVV10", "starting_structure": "a calculated one from the Alexandria database"}, "ground_state": {"method": "r²SCAN+rVV10", "program": "our DFT code", "energy_above_hull_meV_per_atom": 0, "magnetic_order": "none"}, "notes_on_the_results": {"notes": ["Part of Zr 4d lies far down, among the s bands, which pull its lower mark down to −8.9 eV, and can pull its centre too, which comes out at −2.94 eV, so neither is given as a value.", "The highest energy at which K 3p holds most of the states is −13.46 eV, and the next band begins 0.40 eV above that."]}, "run_times": {"this_property": ["Our DFT code, r²SCAN+rVV10 single point with density of states (11 atoms, 100 k-points, 800-point k-mesh for the density of states): 54 s on 16 vCPUs (Intel Xeon)."]}}